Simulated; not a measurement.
{"formula": "Cr4SnSe8", "space_group": "R-3m", "property": "phonon spectrum", "method": {"name": "harmonic phonons by finite displacements in r²SCAN", "program": "The DFT code for the forces and phonopy 4.13 for the interpolation, with our own scripts for the force constants and sums", "known_error": "In our tests on crystals that r²SCAN makes magnetic metals, the highest optical frequency at Γ, without any longitudinal shift, was typically 4% from the measured one and at worst 19% (12 crystals), but it gave a stable ferromagnet (hcp Co) a large imaginary mode in two programs."}, "notes": ["The force constants are from frozen waves at 4 distinct wavevectors, on a superlattice that is at least 14 Å across. The softest waves were calculated again with more k-points.", "The electrons are smeared by 0.15 eV, which weakens any anomaly that comes from the Fermi surface.", "The sums over the modes are given whether or not the crystal survives to each temperature, and leave out anharmonicity, thermal expansion, the electrons' part and the spins' part.", "The k-points can move a metal's low modes far: in our tests a denser mesh raised one by half in one metal, and made a large imaginary one real in another.", "An instability that the Fermi surface causes between the calculated wavevectors could be missed, as could a weak one to a uniform strain.", "The Debye temperature is that of a Debye spectrum with the same mean frequency, and can lie far from the usual one, which rests on the sound waves.", "The dispersion's lines are in the reciprocal axes of the conventional cell, and run from Γ up to the wave that doubles the primitive cell. A point with * is interpolated, which is least sure for the lowest branches, and can make a real mode imaginary.", "Wavevectors q are in the reciprocal axes of the conventional cell.", "The values leave out spin–orbit coupling.", "The remaining notes are on the crystal's structure and ground state.", "Without a U, r²SCAN can turn an insulating sulfide or selenide with moments into a metal, as r²SCAN did GaV₄S₈ in our tests, though most such metals had no gap in HSE06 either.", "r²SCAN can give a metal moments that are too large, or that the real one lacks, and can choose the wrong order."], "caution": "The crystal's structure or ground state is in some doubt; see the notes after the results.", "structure": {"cell": {"a": 7.252, "c": 19.818}, "sites": [["Cr", "3a", 0, 0, 0], ["Cr", "9e", 0.5, 0, 0], ["Sn", "3b", 0, 0, 0.5], ["Se", "6c", 0, 0, 0.2606], ["Se", "18h", 0.166, 0.834, 0.5949]], "relaxed_in": "r²SCAN", "starting_structure": "a calculated one from the Alexandria database"}, "values": {"has_imaginary_modes": false, "highest_frequency_cm-1": 264, "optical_frequencies_at_gamma_cm-1": [37, 37, 77, 84, 87, 87, 107, 107, 112, 129, 129, 138, 139, 139, 141, 141, 141, 143, 159, 159, 165, 165, 167, 185, 187, 187, 209, 209, 209, 226, 226, 235, 247, 258, 258, 264], "frequencies_at_zone_boundary_cm-1": {"q = (0, 0, 3/2)": [25, 25, 43, 75, 75, 83, 86, 86, 90, 106, 109, 109, 113, 128, 128, 138, 138, 140, 141, 141, 141, 157, 157, 164, 164, 164, 186, 186, 194, 201, 212, 212, 228, 228, 234, 247, 249, 249, 258], "q = (0, 1/2, 1)": [39, 49, 55, 57, 59, 67, 76, 76, 78, 95, 104, 106, 113, 126, 134, 139, 140, 140, 147, 149, 156, 156, 157, 158, 162, 162, 183, 189, 191, 206, 212, 222, 228, 229, 240, 245, 246, 252, 252], "q = (1/2, 0, 1/2)": [45, 54, 57, 57, 60, 69, 84, 87, 89, 96, 104, 107, 111, 127, 132, 133, 139, 141, 141, 145, 149, 154, 158, 158, 161, 175, 190, 191, 196, 197, 212, 217, 229, 230, 242, 242, 246, 247, 257]}, "dispersion_cm-1": {"(ζ, 0, 0)": {"ζ = 0": [0, 0, 0, 37, 37, 77, 84, 87, 87, 107, 107, 112, 129, 129, 138, 139, 139, 141, 141, 141, 143, 159, 159, 165, 165, 167, 185, 187, 187, 209, 209, 209, 226, 226, 235, 247, 258, 258, 264], "ζ = 3/4*": [34, 36, 48, 61, 66, 76, 86, 87, 92, 96, 104, 105, 114, 127, 132, 134, 141, 141, 142, 145, 149, 157, 158, 161, 161, 165, 187, 189, 198, 202, 210, 213, 228, 233, 238, 241, 248, 253, 255], "ζ = 3/2": [39, 49, 55, 57, 59, 67, 76, 76, 78, 95, 104, 106, 113, 126, 134, 139, 140, 140, 147, 149, 156, 156, 157, 158, 162, 162, 183, 189, 191, 206, 212, 222, 228, 229, 240, 245, 246, 252, 252]}, "(ζ, ζ, 0)": {"ζ = 0": [0, 0, 0, 37, 37, 77, 84, 87, 87, 107, 107, 112, 129, 129, 138, 139, 139, 141, 141, 141, 143, 159, 159, 165, 165, 167, 185, 187, 187, 209, 209, 209, 226, 226, 235, 247, 258, 258, 264], "ζ = 1/3*": [46, 54, 55, 62, 70, 72, 72, 81, 82, 87, 96, 102, 117, 130, 133, 137, 141, 143, 146, 146, 150, 153, 153, 156, 162, 176, 180, 193, 195, 202, 213, 223, 224, 234, 242, 244, 244, 244, 256], "ζ = 1/2": [39, 49, 55, 57, 59, 67, 76, 76, 78, 95, 104, 106, 113, 126, 134, 139, 140, 140, 147, 149, 156, 156, 157, 158, 162, 162, 183, 189, 191, 206, 212, 222, 228, 229, 240, 245, 246, 252, 252]}, "(0, 0, ζ)": {"ζ = 0": [0, 0, 0, 37, 37, 77, 84, 87, 87, 107, 107, 112, 129, 129, 138, 139, 139, 141, 141, 141, 143, 159, 159, 165, 165, 167, 185, 187, 187, 209, 209, 209, 226, 226, 235, 247, 258, 258, 264], "ζ = 3/4*": [20, 20, 31, 55, 55, 83, 84, 87, 87, 109, 109, 111, 126, 128, 128, 139, 140, 140, 141, 141, 142, 158, 158, 165, 165, 166, 186, 186, 188, 207, 211, 211, 227, 227, 235, 247, 253, 253, 261], "ζ = 3/2": [25, 25, 43, 75, 75, 83, 86, 86, 90, 106, 109, 109, 113, 128, 128, 138, 138, 140, 141, 141, 141, 157, 157, 164, 164, 164, 186, 186, 194, 201, 212, 212, 228, 228, 234, 247, 249, 249, 258]}}, "density_of_states": {"bin_width_cm-1": 20, "percent_of_modes": [0, 3, 7, 7, 9, 7, 10, 18, 6, 8, 7, 8, 10, 0]}, "mean_frequency_cm-1": 149, "mean_frequency_by_element_cm-1": {"Cr": 191, "Sn": 87, "Se": 136}, "debye_temperature_of_the_mean_frequency_K": 286, "widest_gap_cm-1": 0, "zero_point_energy_meV_per_atom": 27.7, "vibrational_free_energy_meV_per_atom": {"50 K": 27, "100 K": 22, "200 K": 0, "298 K": -32, "600 K": -177, "1000 K": -428}, "vibrational_entropy_J_per_K_mol_atoms": {"50 K": 4.7, "100 K": 13.5, "200 K": 27.5, "298 K": 36.7, "600 K": 53.7, "1000 K": 66.3}, "isochoric_heat_capacity_J_per_K_mol_atoms": {"50 K": 8.5, "100 K": 17.0, "200 K": 22.4, "298 K": 23.7, "600 K": 24.6, "1000 K": 24.8}, "isochoric_specific_heat_at_298_K_J_per_g_K": 0.322, "mean_on_site_force_constant_N_per_m": {"Cr": 125, "Sn": 64, "Se": 98}, "rms_displacement_along_one_axis_at_298_K_Å": {"Cr": 0.107, "Sn": 0.119, "Se": 0.107}, "rms_displacement_along_one_axis_at_0_K_Å": {"Cr": 0.047, "Sn": 0.044, "Se": 0.044}, "rms_displacement_by_axis_at_298_K_Å": {"Cr": {"c": 0.11, "perpendicular to c": 0.105}, "Sn": {"c": 0.099, "perpendicular to c": 0.128}, "Se": {"c": 0.114, "perpendicular to c": 0.104}}}, "ground_state": {"method": "r²SCAN", "program": "dft", "energy_above_hull_meV_per_atom": 63, "magnetic_order": "antiferromagnetic", "kind_of_order_is_decided_in_this_method": false}, "notes_on_the_results": {"notes": ["The zone's boundary is listed only where a wave doubles the cell. The softest mode there has 76% of its kinetic energy on Se and 24% on Cr, and moves the atoms mostly perpendicular to c.", "The spectrum has no gap wider than 6 cm⁻¹.", "The forces are those of its calculated antiferromagnetic order at 0 K.", "The remaining notes are on the crystal's structure and ground state.", "The magnetic order is undecided, since the lowest states are too close to rank with confidence."]}, "run_times": {"this_property": ["r²SCAN single point, 53 runs (spin-polarised): from 28 s (26 atoms, 64 k-points) to 11 min (26 atoms, 200 k-points) on 16 vCPUs, summing to 2.8 h.", "phonopy, phonon spectrum and thermal properties from given force constants (13 atoms): 2 s on 4 vCPUs (Intel Xeon).", "phonopy, phonon density of states from given force constants (13 atoms): 2 s on 4 vCPUs (Intel Xeon).", "phonopy, phonon dispersion from given force constants (13 atoms): 1 s on 4 vCPUs (Intel Xeon).", "Together these used 45 vCPU-hours."]}}